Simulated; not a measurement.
{"property": "capture of carriers at a defect's level", "host": "β-Ga₂O₃", "formula": "Ga2O3", "space_group": "C2/m", "defect": "Hf on a site of Ga next to Li on a site of Ga", "symbol": "Hf_Ga–Li_Ga", "level": "(0/-1)", "lies_on": "site 2 of Ga's 2 kinds (6 O at a mean 2.00 Å in the crystal) and site 2 of Ga's 2 kinds (6 O at a mean 2.00 Å in the crystal)", "series": ["Capture at the levels of Hf_Ga–Li_Ga in β-Ga₂O₃", "Capture at the (0/-1) level of Hf_Ga in β-Ga₂O₃, alone and with a neighbouring defect", "Capture at the (0/-1) level of Li_Ga in β-Ga₂O₃, alone and with a neighbouring defect"], "method": "Every value is calculated by DFT, and not measured, in our plane-wave PAW DFT code. Each is under its method's name: the screened hybrid HSE06; DD-r²SCAN, which is r²SCAN with a share of 1/ε∞ = 0.265 of unscreened exact exchange; the middle-range hybrid HISS; or plain r²SCAN, whose gap is too narrow. The cell has 170 sites, on r²SCAN's lattice, with one mean-value k-point and smooth cutoffs centred on 510 eV (HSE06 and HISS) and 540 eV (DD-r²SCAN and r²SCAN). Each charge's start came from a search of many sites, shapes and spins in r²SCAN and HSE06, on an earlier build. HSE06 relaxed those starts. To find two states that a downhill path joins, one charge's structure is then given the other charge and relaxed. Each method relaxed both states at those spins, and followed each along the line through the minima, with closed shells kept unpolarised. Lower electronic states were searched for at both minima's structures, and not at the other points. The points take a looser SCF tolerance than the default, which moved a test's energy by under 0.2 meV. Where the carrier leaves its orbital on the defect, the difference of the two curves is extended as a straight line. Levels have Kumagai and Oba's correction (Phys. Rev. B 89, 195205), and count from that method's own band edges. The ions beyond the cell are added, as a second vibration that a point charge displaces, to the relaxation energies, Huang–Rhys factors, light, barriers and cross-sections. Cross-sections follow Alkauskas, Yan and Van de Walle (Phys. Rev. B 90, 075202), on each method's anharmonic curves. All take HSE06's electron–phonon coupling with the bands within 26 meV of the edge, uncorrected for the cell's charge, and a point charge's Sommerfeld factor at HSE06's harmonic mean mass. That analysis is by our own code. There is no spin–orbit coupling, dispersion term, vibrational entropy or narrowing of the gap by vibrations.", "lab_check": {"result": "This kind missed most of the marks that were set before it was compared with measurements. Only its levels passed. The figures are HSE06's, mostly for Si, Ge and GaN, and no gate oxide or silicon nitride was checked.", "levels": "Passed in HSE06 and DD-r²SCAN, and missed in the other two. 55 of 57 were found, and missed by 0.13 eV on average (10% of the gap), and by up to 0.67. DD-r²SCAN's missed by 0.13, HISS's by 0.18 and r²SCAN's by 0.28. Differences within a host missed by 0.14 eV, which is 90% of their mean size, though those over 0.2 eV had the right sign in 93% of pairs. The only three in oxides (Ga₂O₃ and ZnO) were all about 0.4 eV too shallow (34 to 71% of their depth). HSE06's gaps of GaN and AlN are 8% too narrow, and the other hybrids' 5 to 16% too wide. Oxides' gaps may be further off.", "relaxation_energies": "Missed. 20 were too large by 0.17 eV on average (53% of the measured mean), as an offset and not a factor, and the other hybrids' were larger still. In GaN about 0.07 eV of that comes from how the measured ones are defined. Changes within a host were good to 28%, and those over 0.1 eV had the right sign in 96% of pairs. Ten phonon energies were 37% too low, largely as they leave out the ions beyond the cell.", "light": "Missed. All 16 energies were too low, by 0.45 eV on average (17%; DD-r²SCAN's missed by 12% and HISS's by 11%) and by up to 1.3 in ZnO, though changes over 0.2 eV within a host all had the right sign. Ten widths in GaN were within 11% on average, but their order was unreliable.", "cross_sections": "Missed badly. 30 of 44 got a value. The 16 that release under three times their relaxation energy were off by a median factor of 10, and by up to 10⁵. The other 14 were off by a median factor of about 6,000, and by up to 10¹⁰ or more, nearly all too low, as were all 7 at attractive centres.", "barriers": "Missed. The cross-sections' own had a value for only 11, which missed by 0.02 eV on average, or as much as their size. Of the 16 classical barriers on the curves, 8 were under 0.1 eV, and the rest were 0.12 to 2.3 eV. So a high barrier or a small cross-section here doesn't show that the real capture is slow."}, "known_error": "A random sample, of 69 levels of 25 defects, was repeated in HSE06 in a cell about twice as large, at one k-point. In gaps over 2 eV the levels moved by 0.3% of the gap on average, the relaxation energies by 1.5% of their mean and the barriers by 5% of theirs. In narrower gaps those were 1.3%, 7% and 27%, the last mostly in a few cases. Cross-sections typically moved under twofold, but at worst by over 10⁵ (in Ge). By the later, fuller set of those repeats, about one in nine distances between the minima, and one in seven Huang–Rhys factors, moved by 10% or more. Searching 26 crossings in all coordinates changed their barriers by about 20% of their mean, and lowered 5 by over 0.1 eV. In a small cell, VASP's HSE06 repeated 172 sums of the two relaxation energies to 0.3% of their mean in the wider gaps, and to 0.5% in the narrower. In one more it ended in another electronic state, and was 55% higher. A barrier that rests on an extended curve is rough. Searching 61 defects again, with three times the random moves, found a lower state at 7 of their 183 stable charges (4%).", "definitions": "Q is the mass-weighted distance along the straight line from the higher charge's minimum (x = 0) to the lower's (x = 1). A charge's relaxation energy is its energy at the other's structure above its own minimum. Its phonon energy is from the cell's curvature along Q about that minimum, and its Huang–Rhys factor counts the phonons in its relaxation. A barrier on the curves is the least classical energy at which the two states meet, with the carrier at its band's edge. Tunnelling or a crossing off the line can make a real activation energy far lower, and a repulsive centre's field adds to it. Marcus's is (released − λ)²/4λ, for the mean relaxation energy λ, where the two are within twofold. A capture is inverted if it releases more than the final charge's relaxation energy. Light's energies are vertical ones, between the level and that band's edge. They're given where they lie in the gap and both charges keep the carrier on the defect, and don't show that it glows. A width is at half height, for a Gaussian. It takes one vibration along the line for all those in the cell, and so is narrower than they would give wherever soft and stiff ones both take part. A cross-section is for direct capture by many phonons alone, into one final structure, and is the coefficient over √(3kT/m), with the density-of-states mass. It leaves out capture through excited or hydrogen-like states, other vibrations, Auger capture and light, so a real one can be far larger. The carrier is taken to be in its band, though many oxides trap holes by themselves. A host's atom between the sites, with an empty site beside it, has sometimes just swung aside by about 1 Å, with its bonds whole. A small v is a vacancy.", "notes_with_values_in_HSE06_unless_they_name_another_method": ["In this host HSE06 traps a hole with no defect, about 0.24 eV from its band's edge. So a defect binds one only by as much as its level is deeper than that.", "Some of these results are doubtful; see the notes after them."], "band_gap_eV": {"HSE06": 4.21, "DD-r²SCAN": 5.54, "HISS": 5.39, "r²SCAN": 3.02}, "level_above_valence_band_eV": {"HSE06": 1.15, "DD-r²SCAN": 1.96, "HISS": 1.8, "r²SCAN": 0.42}, "distance_between_the_minima_u½Å": {"HSE06": 2.63, "DD-r²SCAN": 2.71, "HISS": 2.76, "r²SCAN": 1.5}, "longest_move_of_an_atom_Å": {"HSE06": 0.21, "DD-r²SCAN": 0.22, "HISS": 0.23, "r²SCAN": 0.11}, "part_of_each_relaxation_energy_from_ions_beyond_the_cell_eV": 0.3, "states": [{"charge": 0, "net_spin_μB": 1, "structure_in_HSE06": "One Hf lies on a 6-fold site of Ga, with 6 O at 1.93 to 2.24 Å. One Li lies on a 6-fold site of Ga, with 6 O at 1.98 to 2.15 Å. Those two atoms are 2.97 Å apart.", "relaxation_is_a_rough_one_from_an_extended_curve_in": "r²SCAN", "relaxation_energy_eV": {"HSE06": 0.99, "DD-r²SCAN": 1.31, "HISS": 1.41, "r²SCAN": 0.5}, "phonon_energy_meV": {"HSE06": 32, "DD-r²SCAN": 34, "HISS": 34, "r²SCAN": 29}, "Huang_Rhys_factor": {"HSE06": 25.0, "DD-r²SCAN": 34.0, "HISS": 36.0, "r²SCAN": 11.0}}, {"charge": -1, "net_spin_μB": 0, "structure_in_HSE06": "One Hf lies on a 6-fold site of Ga, with 6 O at 1.93 to 2.25 Å. One Li lies on a 6-fold site of Ga, with 6 O at 1.94 to 2.39 Å. Those two atoms are 3.07 Å apart.", "relaxation_energy_eV": {"HSE06": 1.36, "DD-r²SCAN": 1.47, "HISS": 1.53, "r²SCAN": 0.68}, "phonon_energy_meV": {"HSE06": 38, "DD-r²SCAN": 39, "HISS": 40, "r²SCAN": 38}, "Huang_Rhys_factor": {"HSE06": 32.0, "DD-r²SCAN": 34.0, "HISS": 35.0, "r²SCAN": 14.0}}], "electron_capture": {"reaction": "Hf_Ga–Li_Ga(0) + e⁻ → Hf_Ga–Li_Ga(-1)", "centre": "neutral", "energy_released_eV": {"HSE06": 3.05, "DD-r²SCAN": 3.58, "HISS": 3.59, "r²SCAN": 2.6}, "Marcus's_barrier_eV": {"HSE06": 0.75, "DD-r²SCAN": 0.86, "HISS": 0.76, "r²SCAN": 1.71}, "emitted_light_eV": {"HSE06": 1.7, "DD-r²SCAN": 2.11, "HISS": 2.06, "r²SCAN": 1.92}, "its_width_at_0_K_eV": {"HSE06": 0.58, "DD-r²SCAN": 0.6, "HISS": 0.61, "r²SCAN": 0.48}, "absorbed_light_that_frees_the_carrier_eV": {"HSE06": 4.05, "DD-r²SCAN": 4.89, "HISS": 5.0}, "direct_multiphonon_cross_section_at_300_K_cm²": {"HSE06": 7.4e-23, "DD-r²SCAN": "under 1e-24", "HISS": "under 1e-24", "r²SCAN": "under 1e-24"}, "in_HSE06": {"coupling_eV_per_u½Å": 0.0047, "coupling_taken_at": "Hf_Ga–Li_Ga(0)", "Sommerfeld_factor_at_300_K": 1.0, "coefficient_at_300_K_cm³_per_s": 1.7e-15, "cross_section_cm²": {"150 K": 4.5e-24, "450 K": 8.7e-22}, "its_activation_energy_near_300_K_eV": 0.15}}, "hole_capture": {"reaction": "Hf_Ga–Li_Ga(-1) + h⁺ → Hf_Ga–Li_Ga(0)", "centre": "attractive", "energy_released_eV": {"HSE06": 1.15, "DD-r²SCAN": 1.96, "HISS": 1.8, "r²SCAN": 0.42}, "barrier_rests_on_an_extended_curve_in": "HSE06, DD-r²SCAN, HISS and r²SCAN", "barrier_on_the_curves_eV": {"HSE06": 0.0, "HISS": 0.03, "r²SCAN": 0.0}, "Marcus's_barrier_eV": {"HSE06": 0.0, "DD-r²SCAN": 0.06, "HISS": 0.02, "r²SCAN": 0.01}, "emitted_light_eV": {"HSE06": 0.16, "DD-r²SCAN": 0.65, "HISS": 0.39}, "its_width_at_0_K_eV": {"DD-r²SCAN": 0.52}, "absorbed_light_that_frees_the_carrier_eV": {"HSE06": 2.51, "DD-r²SCAN": 3.44, "HISS": 3.33, "r²SCAN": 1.1}, "doubts_on_the_cross_section": "A value over 1.1e-14 cm² passes what s-wave scattering allows at 300 K, so it only shows that the capture is very fast.", "direct_multiphonon_cross_section_at_300_K_cm²": {"HSE06": 9e-13, "DD-r²SCAN": 5.9e-14, "HISS": 3.9e-13, "r²SCAN": 3.6e-13}, "its_range_among_the_hybrids_in_decades": 1.2, "in_HSE06": {"coupling_eV_per_u½Å": 0.032, "coupling_taken_at": "Hf_Ga–Li_Ga(0)", "Sommerfeld_factor_at_300_K": 28.0, "coefficient_at_300_K_cm³_per_s": 5.4e-06, "cross_section_cm²": {"150 K": 1.9e-12, "450 K": 5.4e-13}, "its_activation_energy_near_300_K_eV": -0.03}}, "agreement_between_methods": {"the_level_lies": {"in the gap's lower half": "HSE06, DD-r²SCAN, HISS and r²SCAN"}, "the_lower_barrier_on_the_curves_is": {"the hole's": "HSE06, DD-r²SCAN, HISS and r²SCAN"}, "the_electron's_capture_is": {"inverted": "HSE06, DD-r²SCAN, HISS and r²SCAN"}, "the_hole's_capture_is": {"inverted": "HSE06, DD-r²SCAN and HISS", "not inverted": "r²SCAN"}, "range_of_λ_among_the_hybrids_as_percent_of_its_mean": 22}, "atoms_in_HSE06": {"orbital_that_takes_the_carrier": "By Löwdin's projections at x = 0.5 and one k-point, which can make like atoms differ, it has 73% on O9 (mostly p) and 6% on O2 (mostly p), and 2% on the half of the atoms that is furthest from the defect.", "bonds_and_near_distances_that_change_most_Å_from_0_to_-1": ["O4–Li1 2.152 → 2.391", "Ga1–O9 2.056 → 1.866", "O9–Li1 2.126 → 1.942", "Ga1–O13 2.007 → 2.161", "Ga2–O9 1.896 → 1.782", "O12–Ga3 2.094 → 2.028"], "columns": "atom | place at x = 0, in Å from the defect's middle | move to x = 1, in Å | moments at x = 0 and 1, in μB | Bader charges likewise", "nearest_atoms": ["Hf1 | 0.00 1.48 -0.08 | 0.00 -0.02 0.00 | 0.00 0.00 | 2.75 2.75", "Li1 | 0.00 -1.48 0.08 | 0.02 -0.12 -0.17 | 0.01 0.00 | 0.90 0.90", "O1 | 0.45 0.08 -1.33 | 0.01 0.00 -0.02 | 0.00 0.00 | -1.34 -1.34", "O2 | -1.91 -1.47 -0.42 | -0.03 0.03 0.02 | 0.03 0.00 | -1.33 -1.35", "O3 | -2.01 1.56 -0.40 | 0.00 0.00 0.00 | 0.00 0.00 | -1.36 -1.36", "O4 | -0.13 0.14 1.49 | 0.00 0.02 0.02 | 0.00 0.00 | -1.38 -1.37", "O5 | 0.33 3.17 -1.23 | -0.01 -0.01 0.00 | 0.00 0.00 | -1.36 -1.36", "O6 | 1.96 -1.46 0.74 | 0.00 0.01 0.02 | 0.00 0.00 | -1.36 -1.36", "O7 | -0.14 -3.12 1.41 | 0.01 -0.01 0.02 | 0.01 0.00 | -1.35 -1.35", "O8 | 1.98 1.61 0.65 | 0.00 0.01 -0.01 | 0.00 0.00 | -1.38 -1.38", "O9 | 0.35 -3.08 -1.28 | 0.12 -0.03 0.04 | 0.84 0.00 | -0.78 -1.36", "O10 | -0.15 3.16 1.40 | 0.01 -0.01 -0.01 | 0.00 0.00 | -1.38 -1.38", "Ga1 | -0.02 -4.56 0.09 | 0.04 0.10 -0.13 | 0.01 0.00 | 2.05 2.05", "O11 | -2.47 -1.47 2.38 | -0.01 -0.01 0.01 | 0.00 0.00 | -1.34 -1.34", "Ga2 | -0.15 -3.00 -3.11 | 0.06 0.00 0.18 | 0.02 0.00 | 1.98 1.96", "O12 | 1.90 -4.52 0.63 | 0.02 -0.03 0.04 | 0.01 0.00 | -1.35 -1.35", "O13 | -0.16 -6.07 1.41 | 0.01 0.00 -0.02 | 0.00 0.00 | -1.35 -1.35", "Ga3 | 1.75 -6.03 2.08 | -0.01 0.01 -0.02 | 0.00 0.00 | 2.05 2.05"]}, "curves_in_HSE06": {"columns": "x | Q in u½Å | the cell's energy in eV above its own minimum, of Hf_Ga–Li_Ga(0) | of Hf_Ga–Li_Ga(-1). Brackets mark a point that the curve leaves out, as one charge's electrons are changing their state there or before it, and a dash one that wasn't obtained.", "points": ["-1.72 | -4.53 | 2.615 | 6.666", "-1.27 | -3.34 | 1.405 | 4.812", "-0.83 | -2.19 | 0.600 | 3.259", "-0.41 | -1.07 | 0.142 | 2.001", "0.00 | 0.00 | 0.000 | 1.059", "0.25 | 0.66 | 0.054 | 0.613", "0.50 | 1.32 | 0.210 | 0.281", "0.75 | 1.97 | 0.445 | 0.073", "1.00 | 2.63 | (0.694) | 0.000", "1.35 | 3.55 | (1.033) | 0.154", "1.69 | 4.44 | (1.551) | 0.617", "2.02 | 5.30 | – | 1.418", "2.35 | 6.18 | – | 2.620"]}, "host_crystal": {"primitive_cell_Å": ["0.0000 3.0398 0.0000", "-1.3888 0.0000 5.6410", "6.1283 -1.5199 0.0022"], "supercell_matrix": [[-2, -2, -1], [-4, 1, 0], [1, -1, -2]], "nearest_image_Å": 12.6, "means_over_directions_in_r²SCAN": {"optical_permittivity": 3.78, "static_permittivity": 11.0, "mean_longitudinal_optical_phonon_meV": 80}, "masses_of_one_band_and_valley_in_HSE06": {"electron": {"density_of_states": 0.27, "harmonic_mean": 0.27}, "hole": {"density_of_states": 3.7, "harmonic_mean": 3.6}}}, "notes_on_the_results": {"notes_with_values_in_HSE06_unless_they_name_another_method": ["In HSE06 the carrier changes its orbital on the defect between the minima. The curves keep to one orbital, so barriers beyond that change are less sure."]}, "run_times": ["HSE06 relaxation and search for lower electronic states in our DFT code, 3 runs (170 atoms): 24 to 46 s each on one H100.", "HSE06 in our DFT code: both charges' relaxations, the points of both curves, and the searches for lower electronic states (170 atoms): 233 s on one H100.", "HSE06 relaxation of the perfect supercell, and band edges in the primitive cell, in our DFT code (170 atoms): 19 s on one H200.", "HSE06 electron–phonon couplings with the band edges in our DFT code (170 atoms): 200 s on one H100.", "DD-r²SCAN in our DFT code: both charges' relaxations, the points of both curves, and the searches for lower electronic states (170 atoms): 309 s on one H100.", "DD-r²SCAN relaxation of the perfect supercell, and band edges in the primitive cell, in our DFT code (170 atoms): 17 s on one H200.", "HISS in our DFT code: both charges' relaxations, the points of both curves, and the searches for lower electronic states (170 atoms): 338 s on one H100.", "HISS relaxation of the perfect supercell, and band edges in the primitive cell, in our DFT code (170 atoms): 51 s on one H200.", "r²SCAN in our DFT code: both charges' relaxations, the points of both curves, and the searches for lower electronic states (170 atoms): 955 s on 32 vCPUs (Intel Xeon 6975P-C).", "r²SCAN relaxation of the perfect supercell, and band edges in the primitive cell, in our DFT code (170 atoms): 20 s on 32 vCPUs (AMD EPYC)."]}